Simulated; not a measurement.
{"formula": "TlNpCl5", "space_group": "C2/c", "property": "magnetic ground state among collinear orders", "method": {"name": "r²SCAN+rVV10", "program": "dft", "known_error": "On compounds of Ce, Yb and the actinides in our tests, it told rightly whether a magnet has a net moment or is an antiferromagnet in 29 of 41, and gave moments to 30 of 43 that have no magnetic order."}, "notes": ["The moments are spins alone, and a site's is that within a sphere whose radius is about 0.4 of its atom's shortest bond.", "A label such as Cl3 counts that element's sites, in the structure's order.", "The values with spin–orbit coupling rest on a further run, with no atom moved and the spins started along c. All the others leave it out. A small change in an actinide's spin doesn't show that the coupling matters little.", "A partly filled 5f shell has several states in r²SCAN, and a calculation can end in one that is up to 0.1 eV per atom above the lowest, with another gap and another ranking of the magnetic orders.", "The moments on neptunium are the spins alone, without the orbital moment, which opposes the spin and is usually as large or larger. The real moments on neptunium, and their order, may be quite different, or they may vanish.", "r²SCAN puts the filled 5f levels of neptunium too high and the empty ones too low, so the real gap may be much wider than r²SCAN's, as it was by 1.5 to 2 eV in our tests of three dioxides."], "caution": "Some of these results are doubtful; see the notes after them.", "values": {"magnetic_order": "antiferromagnetic", "kind_of_order_is_decided_in_this_method": true, "net_moment_μB_per_formula_unit": 0.0, "site_moments_μB": {"Np": [2.83, -2.83], "Cl3": [0.03, -0.03]}, "with_spin_orbit": {"sizes_of_spin_moments_μB": {"Np": 2.68}}, "without_it_on_the_same_k_points": {"sizes_of_spin_moments_μB": {"Np": 2.83}}, "list_of_orders": [{"order": "spins opposed in all of the Np–Np pairs at 5.46 Å and all at 6.80 Å", "energy_meV_per_magnetic_atom": -1.6}, {"order": "spins opposed in all of the Np–Np pairs at 5.46 Å and half at 6.80 Å", "energy_meV_per_magnetic_atom": -1.5}, {"order": "the ground state's order (spins opposed in all of the Np–Np pairs at 5.46 Å and none at 6.80 Å)", "energy_meV_per_magnetic_atom": -1.5}, {"order": "spins opposed in half of the Np–Np pairs at 5.46 Å and none at 6.80 Å", "energy_meV_per_magnetic_atom": -0.7}, {"order": "parallel spins", "energy_meV_per_magnetic_atom": 0}]}, "structure": {"cell": {"a": 11.504, "b": 7.261, "c": 10.915, "beta": 114.29}, "sites": [["Tl", "4e", 0, 0.5005, 0.25], ["Np", "4a", 0, 0, 0], ["Cl", "4e", 0, 0.0411, 0.25], ["Cl", "8f", 0.1175, 0.3106, 1.0378], ["Cl", "8f", 0.2067, 0.1755, 0.6216]], "relaxed_in": "r²SCAN+rVV10", "starting_structure": "a calculated one from the Alexandria database"}, "ground_state": {"method": "r²SCAN+rVV10", "program": "dft", "energy_above_hull_meV_per_atom": 44}, "notes_on_the_results": {"notes": ["By their coarse meshes of k-points, the list's energies can be several meV off.", "The crystal's relaxation moved far from the starting structure.", "Spins are opposed in all of the Np–Np pairs at 5.46 Å and in none at 6.80 Å. The spins form alternating (001) layers, 5.0 Å apart. The pairs that Cl bridges at over 140° are Np–Cl–Np at 5.46 Å (168°), all opposed.", "This is the lowest state found from 13 collinear starts. The list's distances and energies, per Np, are from rougher runs with fewer k-points, on the structure relaxed from parallel spins. With the full k-points, and relaxed only where that promised a gain, this state lies 1.5 meV per Np below parallel spins. Relaxing this order promised next to no gain, so its structure is the one to which the parallel start relaxed. The order that is lowest in the list has no final run to set against this one, so the pattern of the opposed spins is in doubt. The list leaves out further states, from −0.7 up."]}}